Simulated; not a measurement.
{"formula": "Ca2SnO4", "space_group": "Cmce", "property": "Seebeck coefficient against doping and temperature", "of": {"carriers": "holes"}, "method": {"name": "Boltzmann equation at a constant relaxation time, on r²SCAN's bands with spin–orbit coupling", "program": "The DFT code and BoltzTraP2 26.3.1", "known_error": "In our only tests with gaps over 1 eV in r²SCAN, on three oxides and TiCoSb, whose gaps reach 2.2 eV, it fell short of all 14 measured coefficients, typically by a third."}, "notes": ["BoltzTraP2 interpolated the bands from 167 k-points that symmetry leaves distinct, and misses further points near the edges by about 1 meV.", "Each mass is that of one parabolic band with as many holes and the same conductivity or Seebeck coefficient.", "The values without an axis are for grains of all orientations side by side.", "While one sign of carrier conducts, the coefficient depends on how the relaxation time changes with energy, and not on its length. The second set of values has scattering in proportion to the density of states, which in doped crystals missed measurements by more, nearly always falling short, and sometimes had the wrong sign.", "Doping only moves the Fermi level in the static crystal's bands, which is crude at 10²¹ per cm³. Phonon drag and polarons are left out, and whether the crystal can be so doped or so heated isn't calculated.", "The remaining notes are on the crystal's structure and ground state.", "The gap in r²SCAN is typically 20 to 30% too narrow, by our tests."], "caution": "Some of these results are doubtful; see the notes after them.", "structure": {"cell": {"a": 5.608, "b": 11.781, "c": 5.741}, "sites": [["Ca", "8f", 0, 0.1518, 0.4886], ["Sn", "4a", 0, 0, 0], ["O", "8e", 0.25, 0.4616, 0.25], ["O", "8f", 0, 0.1674, 0.0916]], "relaxed_in": "r²SCAN", "starting_structure": "a guess, made by putting other elements into another crystal's structure, and relaxing or resizing it with learned potentials"}, "values": {"net_doping_per_cm3": [1e+18, 1e+19, 1e+20, 1e+21], "seebeck_coefficient_microvolt_per_K": {"300 K": [787, 589, 391, 197], "600 K": [859, 660, 462, 266], "900 K": [896, 698, 499, 302]}, "seebeck_coefficient_with_scattering_by_density_of_states_microvolt_per_K": {"300 K": [745, 546, 349, 160], "600 K": [828, 630, 432, 237], "900 K": [873, 675, 477, 280]}, "seebeck_coefficient_by_axis_microvolt_per_K": {"a": {"300 K": [777, 579, 381, 184], "600 K": [845, 647, 449, 252], "900 K": [888, 690, 491, 294]}, "b": {"300 K": [806, 607, 409, 213], "600 K": [885, 687, 488, 292], "900 K": [919, 721, 523, 325]}, "c": {"300 K": [796, 597, 400, 208], "600 K": [865, 666, 468, 271], "900 K": [894, 696, 498, 299]}}, "conductivity_over_relaxation_time_1e18_per_ohm_m_s": {"300 K": [0.0071, 0.071, 0.7, 6.6], "600 K": [0.0051, 0.051, 0.51, 4.9], "900 K": [0.0041, 0.041, 0.41, 4.0]}, "conductivity_over_relaxation_time_by_axis_1e18_per_ohm_m_s": {"a": {"300 K": [0.011, 0.11, 1.1, 10], "600 K": [0.0071, 0.071, 0.71, 6.7], "900 K": [0.0054, 0.054, 0.54, 5.2]}, "b": {"300 K": [0.0029, 0.029, 0.29, 2.8], "600 K": [0.0025, 0.025, 0.25, 2.4], "900 K": [0.0022, 0.022, 0.22, 2.2]}, "c": {"300 K": [0.0073, 0.073, 0.72, 6.8], "600 K": [0.0056, 0.056, 0.56, 5.4], "900 K": [0.0045, 0.045, 0.45, 4.4]}}, "fermi_level_below_the_valence_band_top_eV": {"300 K": [-0.18, -0.12, -0.06, 0.01], "600 K": [-0.41, -0.29, -0.18, -0.05], "900 K": [-0.67, -0.49, -0.31, -0.13]}, "conductivity_mass_in_electron_masses": {"300 K": [4.0, 4.0, 4.0, 4.3], "600 K": [5.6, 5.6, 5.6, 5.8], "900 K": [6.9, 6.9, 6.9, 7.1]}, "seebeck_mass_in_electron_masses": {"300 K": [9.7, 9.7, 9.7, 9.3], "600 K": [8.5, 8.5, 8.5, 8.3], "900 K": [7.5, 7.5, 7.5, 7.4]}, "highest_power_factor_over_relaxation_time_1e10_W_per_m_K2_s": {"300 K": 25, "600 K": 34, "900 K": 36}, "doping_at_that_power_factor_per_cm3": {"300 K": 1e+21, "600 K": 1e+21, "900 K": 1e+21}, "seebeck_coefficient_at_that_power_factor_microvolt_per_K": {"300 K": 197, "600 K": 266, "900 K": 302}, "gap_of_these_bands_eV": 3.85}, "ground_state": {"method": "r²SCAN", "program": "dft", "energy_above_hull_meV_per_atom": 79, "magnetic_order": "none"}, "notes_on_the_results": {"notes": ["The bands have a gap of 3.85 eV, against a gap of 3.85 eV without spin–orbit coupling.", "Within 0.3 eV of their top, the valence bands have maxima at the zone-boundary point k = (0, 1, 0) (one valley), at the zone-boundary point k = (0, 1, 0.5) (one valley, shared by 2 bands, 0.01 eV lower), at the zone-boundary point k = (0, 1, 0.5) (one valley, 0.11 eV lower), at a point near k = (0.11, 1, 0.22) (4 valleys, 0.17 eV lower) and further off at other points. Here k is in the reciprocal axes of the conventional cell. Valleys with a barrier of under 15 meV between them count as one.", "The highest power factor is sought among the dopings of 10¹⁷ to 10²¹ per cm³ that give the coefficient the carriers' own sign, and leave the Fermi level within 0.5 eV of the gap. At 300, 600 and 900 K it is still rising at one of those limits.", "The remaining notes are on the crystal's structure and ground state.", "The crystal lies 79 meV per atom above another structure of this formula, a measured one (COD 1529022) in space group Pbam."]}, "run_times": {"this_property": ["r²SCAN+SOC single point with band energies, 3 runs (14 atoms, 48 k-points): from 9 s (bands at 29 k-points) to 31 s (bands at 124 k-points) on 16 vCPUs (AMD EPYC), summing to 54 s.", "BoltzTraP2, band interpolation and Boltzmann transport (14 atoms, 14 bands, 167 irreducible k-points): 9 s on 4 vCPUs (AMD EPYC).", "BoltzTraP2, band interpolation and search for valleys (14 atoms, 14 bands, 167 irreducible k-points): 4 s on 4 vCPUs (AMD EPYC).", "Together these used 15 vCPU-minutes."]}}